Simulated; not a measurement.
{"formula": "CsCuPuCl6", "space_group": "C2", "property": "band gap", "method": {"name": "HSE06, without phonons or spin–orbit coupling", "program": "dft", "known_error": "We have no test on such magnets, and in our tests on four magnetic dioxides of actinides HSE06 missed the measured gap by 0.3 eV on average."}, "notes": ["The least direct gap is taken within one spin.", "HSE06's band edges were sought on its k-mesh, at points where the ground state's bands lie at or near their edges, and where its own levels pointed to a narrower gap. So a place that symmetry doesn't fix is usually taken from those bands, and is only rough.", "HSE06 with spin–orbit coupling isn't set up here for magnets.", "Spin–orbit coupling, which is left out, splits a partly filled f shell, and may change this gap markedly.", "Coordinates of k are in the reciprocal axes of the conventional cell.", "The remaining notes are on the crystal's structure and ground state.", "r²SCAN binds monovalent Cu in halides too weakly against divalent Cu and the metal, by 0.3 to 0.5 eV for each Cu atom in our tests against measurement. So it makes the real CuCl, CuBr and CuI unstable, and halides with less Cu too stable.", "A partly filled 5f shell has several states in r²SCAN, and a calculation can end in one that is up to 0.1 eV per atom above the lowest, with another gap and another ranking of the magnetic orders. An order of the 5f electrons can distort a crystal far more here than it really does: in our tests it strained a cubic one by 3.5%.", "Without a U, r²SCAN+rVV10 can turn an insulating oxide or halide with moments into a metal.", "r²SCAN+rVV10 can give a metal moments that are too large, or that the real one lacks, and can choose the wrong order."], "caution": "The crystal's structure or ground state is in some doubt; see the notes after the results.", "structure": {"cell": {"a": 16.392, "b": 11.837, "c": 6.427, "beta": 110.01}, "sites": [["Cs", "2a", 0, 0, 0], ["Cs", "2b", 0, 0.4843, 0.5], ["Cu", "4c", 0.2491, 0.6535, 0.23], ["Pu", "4c", 0.232, 0.8214, 0.7278], ["Cl", "4c", 0.1233, 0.7793, 0.9384], ["Cl", "4c", 0.1328, 0.9905, 0.5285], ["Cl", "4c", 0.1619, 0.6475, 0.4515], ["Cl", "4c", 0.1635, 0.1747, 0.9857], ["Cl", "4c", 0.1649, 0.2977, 0.5186], ["Cl", "4c", 0.1748, 0.4886, 0.0228]], "relaxed_in": "r²SCAN+rVV10", "starting_structure": "a calculated one from the Alexandria database"}, "values": {"band_gap_eV": 1.2, "gap_type": "indirect", "valence_top_at": "Γ", "conduction_bottom_at": "zone-boundary point k = (1, 0, −0.5)", "least_direct_gap_eV": 1.27, "least_direct_gap_at": "near k = (1.13, 0, −0.3)", "band_gap_with_spin_orbit_eV": null}, "ground_state": {"method": "r²SCAN+rVV10", "program": "dft", "energy_above_hull_meV_per_atom": 74, "band_gap_eV": 0.0, "band_gap_with_spin_orbit_eV": 0.0, "magnetic_order": "ferrimagnetic", "kind_of_order_is_decided_in_this_method": false}, "notes_on_the_results": {"notes": ["Both edges belong to the majority spin.", "The structure was relaxed as a metal's, since r²SCAN+rVV10 leaves it no gap.", "The remaining notes are on the crystal's structure and ground state.", "The crystal's relaxation began in space group P312 with 9 atoms in the primitive cell, and didn't keep that symmetry.", "The ground state's moments on plutonium are the spins alone, without the orbital moments that spin–orbit coupling brings. The real moments on plutonium, and their order, may be quite different, or they may vanish.", "The magnetic order is undecided, since the orders that were compared may have ended in different structures or states.", "Against the structure on which the magnetic orders were first compared, the lowest one's relaxation strains the crystal by up to 4.8% and shifts atoms by up to 0.61 Å.", "The ground state's Fermi level lies about 0.1 eV above a gap of about 0.5 eV, with 2 electrons between them for every 18 atoms, and about 0.1 eV below a gap of about 0.5 eV, with 2 holes between them for every 18 atoms. r²SCAN puts the filled 5f levels of plutonium too high and the empty ones too low, which can close a gap, and then makes its magnetic order unreliable."]}, "run_times": {"this_property": ["HSE06 single point with band energies, 2 runs (18 atoms, 36 k-points, bands at 5 k-points, spin-polarised): 41 to 42 min each on 32 vCPUs (Intel Xeon).", "PBEsol+U single point, 2 runs (18 atoms, 9 k-points, spin-polarised): 47 s to 2.0 min each on 4 vCPUs (Intel Xeon).", "PBEsol+U search for the lowest filling of the orbitals (18 atoms, 9 k-points, spin-polarised, light settings): 5.4 min on 4 vCPUs (Intel Xeon).", "Together these used 45 vCPU-hours."]}}